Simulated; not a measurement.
{"formula": "C24H22CuN4O4", "space_group": "P-1", "property": "electric field gradients and quadrupole couplings", "method": {"name": "r²SCAN+rVV10", "program": "dft", "known_error": "In our tests on 74 crystals, none a known magnet or with a U, 83 quadrupole couplings lay typically 10% from the measured ones, but small ones can be far off, and in four salts with nearly degenerate d orbitals Fe's Mössbauer splittings were mostly 1.6 to 3 times too large."}, "notes": ["The gradients are for atoms at rest. Vzz is the tensor's principal value of largest size. A coupling is the size of eQVzz/h, for the isotope's tabulated quadrupole moment Q (Stone, IAEA, INDC(NDS)-0833, 2021). A site's number counts its element's sites in the structure's order.", "The gradients are those of the magnetic state, whose order, uneven filling of the orbitals or slight distortion can give a site a gradient or an asymmetry that the structure's symmetry forbids. Where it makes a site's atoms differ, the largest is given. An NQR line leaves out the hyperfine field of that order, which would split it.", "Our tests had no ²H, and no ¹⁴N in a molecule. Where water or a CH₃, NH₃ or NH₄ group turns, a measured coupling is an average, and can be far smaller.", "The remaining notes are on the crystal's structure and ground state.", "r²SCAN binds monovalent Cu in oxides too weakly against divalent Cu and the metal, by about 0.1 eV for each Cu atom in our test against measurement. So it makes Cu₂O unstable against CuO and Cu, though the real one is stable.", "Without a U, the gap in r²SCAN+rVV10 of a compound with moments on an open d shell can be several times too narrow.", "r²SCAN+rVV10 can choose the wrong magnetic order, or give one to a crystal that really has none."], "caution": "Some of these results are doubtful; see the notes after them.", "structure": {"cell": {"a": 6.41, "b": 7.034, "c": 11.36, "alpha": 92.41, "beta": 98.16, "gamma": 95.72}, "sites": [["N", "2i", 0.2556, 0.6735, 0.9454], ["N", "2i", 0.4012, 0.7471, 0.8747], ["H", "2i", 0.0089, 0.701, 0.767], ["H", "2i", 0.1093, 0.3037, 0.4504], ["H", "2i", 0.0867, 0.5394, 0.1127], ["H", "2i", 0.1549, 0.7505, 0.4109], ["H", "2i", 0.1882, 0.1224, 0.6567], ["H", "2i", 0.2135, 0.7321, 0.2104], ["H", "2i", 0.2422, 0.3694, 0.702], ["H", "2i", 0.3295, 0.5144, 0.2052], ["H", "2i", 0.3447, 0.1914, 0.2915], ["H", "2i", 0.4542, 0.2271, 0.702], ["H", "2i", 0.4625, 0.1935, 0.5071], ["Cu", "1a", 0, 0, 0], ["C", "2i", 0.0584, 0.7211, 0.584], ["C", "2i", 0.1229, 0.7211, 0.7058], ["C", "2i", 0.2062, 0.751, 0.5061], ["C", "2i", 0.2405, 0.6129, 0.1515], ["C", "2i", 0.2669, 0.1805, 0.8431], ["C", "2i", 0.2911, 0.2266, 0.718], ["C", "2i", 0.3389, 0.7511, 0.7512], ["C", "2i", 0.3558, 0.6845, 0.0551], ["C", "2i", 0.4066, 0.1915, 0.0585], ["C", "2i", 0.4203, 0.7812, 0.552], ["C", "2i", 0.4304, 0.2302, 0.9389], ["C", "2i", 0.4886, 0.782, 0.6737], ["O", "2i", 0.0898, 0.0942, 0.8569], ["O", "2i", 0.2489, 0.1149, 0.1019]], "relaxed_in": "r²SCAN+rVV10", "starting_structure": "a measured one from the Crystallography Open Database"}, "values": {"sites": {"N1": {"Vzz_1e21_V_per_m2": 9.09, "asymmetry": 0.84, "isotope": "14N", "quadrupole_coupling_size_MHz": 4.49, "highest_NQR_line_MHz": 4.32}, "N2": {"Vzz_1e21_V_per_m2": -8.18, "asymmetry": 0.35, "isotope": "14N", "quadrupole_coupling_size_MHz": 4.04, "highest_NQR_line_MHz": 3.39}, "H1": {"Vzz_1e21_V_per_m2": 2.88, "asymmetry": 0.06, "isotope": "2H", "quadrupole_coupling_size_MHz": 0.199, "highest_NQR_line_MHz": 0.152}, "H2": {"Vzz_1e21_V_per_m2": 2.89, "asymmetry": 0.06, "isotope": "2H", "quadrupole_coupling_size_MHz": 0.2, "highest_NQR_line_MHz": 0.153}, "H3": {"Vzz_1e21_V_per_m2": 2.67, "asymmetry": 0.04, "isotope": "2H", "quadrupole_coupling_size_MHz": 0.184, "highest_NQR_line_MHz": 0.14}, "H4": {"Vzz_1e21_V_per_m2": 2.91, "asymmetry": 0.07, "isotope": "2H", "quadrupole_coupling_size_MHz": 0.201, "highest_NQR_line_MHz": 0.154}, "H5": {"Vzz_1e21_V_per_m2": 2.78, "asymmetry": 0.03, "isotope": "2H", "quadrupole_coupling_size_MHz": 0.192, "highest_NQR_line_MHz": 0.145}, "H6": {"Vzz_1e21_V_per_m2": 2.76, "asymmetry": 0.03, "isotope": "2H", "quadrupole_coupling_size_MHz": 0.191, "highest_NQR_line_MHz": 0.145}, "H7": {"Vzz_1e21_V_per_m2": 2.71, "asymmetry": 0.02, "isotope": "2H", "quadrupole_coupling_size_MHz": 0.187, "highest_NQR_line_MHz": 0.142}, "H8": {"Vzz_1e21_V_per_m2": 2.8, "asymmetry": 0.03, "isotope": "2H", "quadrupole_coupling_size_MHz": 0.193, "highest_NQR_line_MHz": 0.146}, "H9": {"Vzz_1e21_V_per_m2": 2.86, "asymmetry": 0.07, "isotope": "2H", "quadrupole_coupling_size_MHz": 0.198, "highest_NQR_line_MHz": 0.152}, "H10": {"Vzz_1e21_V_per_m2": 2.87, "asymmetry": 0.05, "isotope": "2H", "quadrupole_coupling_size_MHz": 0.198, "highest_NQR_line_MHz": 0.151}, "H11": {"Vzz_1e21_V_per_m2": 2.91, "asymmetry": 0.07, "isotope": "2H", "quadrupole_coupling_size_MHz": 0.201, "highest_NQR_line_MHz": 0.154}, "Cu": {"Vzz_1e21_V_per_m2": -6.89, "asymmetry": 0.46, "Vzz_axis": "at 89° to its shortest bond (to O)", "isotope": "63Cu", "quadrupole_coupling_size_MHz": 36.6, "highest_NQR_line_MHz": 19.0}, "C1": {"Vzz_1e21_V_per_m2": 3.01, "asymmetry": 0.14}, "C2": {"Vzz_1e21_V_per_m2": 2.57, "asymmetry": 0.35}, "C3": {"Vzz_1e21_V_per_m2": 2.68, "asymmetry": 0.17}, "C4": {"Vzz_1e21_V_per_m2": 1.02, "asymmetry": 0.75}, "C5": {"Vzz_1e21_V_per_m2": 4.42, "asymmetry": 0.58}, "C6": {"Vzz_1e21_V_per_m2": 0.87, "asymmetry": 0.59}, "C7": {"Vzz_1e21_V_per_m2": -3.07, "asymmetry": 0.13}, "C8": {"Vzz_1e21_V_per_m2": 2.59, "asymmetry": 0.4}, "C9": {"Vzz_1e21_V_per_m2": -2.36, "asymmetry": 0.54}, "C10": {"Vzz_1e21_V_per_m2": 3.03, "asymmetry": 0.13}, "C11": {"Vzz_1e21_V_per_m2": 0.41, "asymmetry": 0.31}, "C12": {"Vzz_1e21_V_per_m2": 2.52, "asymmetry": 0.37}, "O1": {"Vzz_1e21_V_per_m2": -11.6, "asymmetry": 0.72, "isotope": "17O", "quadrupole_coupling_size_MHz": 7.17, "highest_NQR_line_MHz": 1.99}, "O2": {"Vzz_1e21_V_per_m2": 11.8, "asymmetry": 0.52, "isotope": "17O", "quadrupole_coupling_size_MHz": 7.29, "highest_NQR_line_MHz": 2.08}}}, "ground_state": {"method": "r²SCAN+rVV10", "program": "dft", "energy_above_hull_meV_per_atom": 213, "magnetic_order": "ferromagnetic", "kind_of_order_is_decided_in_this_method": false}, "notes_on_the_results": {"notes": ["By Löwdin's projections, Cu's d orbitals hold 9.28 electrons, and dxy + dx²−y² − (dxz + dyz)/2 − dz² is −0.57, with z along the axis of Vzz. These counts move charge from anions to cations, so they compare only between sites with like neighbours, and to about 0.03 electron. A positive imbalance makes Vzz more positive, but uneven p orbitals, which aren't counted, often outweigh it.", "Where the asymmetry is near 1, Vzz's sign and axis say little.", "The remaining notes are on the crystal's structure and ground state.", "The magnetic order is undecided, since the lowest states are too close to rank with confidence."]}, "run_times": {"this_property": ["r²SCAN+rVV10 single point with electric field gradients (55 atoms, 80 k-points, spin-polarised): 74 s on 16 vCPUs (AMD EPYC).", "r²SCAN+rVV10 single point (55 atoms, 80 k-points, spin-polarised): 72 s on 16 vCPUs (AMD EPYC).", "Together these used 39 vCPU-minutes."]}}